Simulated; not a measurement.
{"formula": "Ca2Ni12Si7", "space_group": "P-6", "property": "plasma frequency and Fermi velocity", "method": {"name": "r²SCAN", "program": "The DFT code and BoltzTraP2 26.3.1", "known_error": "In our tests on 28 metals, its plasma frequencies missed the measured ones by 13% in the median and were mostly too high, most of all in the magnets Fe and FeSn, at 1.7 and 2.6 times the measured."}, "notes": ["BoltzTraP2 interpolated the bands from 234 irreducible k-points. The sums over the Fermi surface are at 300 K, without spin–orbit coupling. The plasma frequency is Drude's, unscreened. All electrons are taken to have one mean free path λ, which isn't calculated. Correlations that make electrons heavier are left out."], "structure": {"cell": {"a": 9.139, "c": 3.664}, "sites": [["Ca", "1a", 0, 0, 0], ["Ca", "1d", "1/3", "2/3", 0.5], ["Ni", "3j", 0.1125, 0.3865, 0], ["Ni", "3j", 0.3888, 0.2012, 0], ["Ni", "3k", 0.0384, 0.7557, 0.5], ["Ni", "3k", 0.5544, 0.1287, 0.5], ["Si", "1e", "2/3", "1/3", 0], ["Si", "3j", 0.0573, 0.6077, 0], ["Si", "3k", 0.2658, 0.0324, 0.5]], "relaxed_in": "r²SCAN", "starting_structure": "a calculated one from the Alexandria database"}, "values": {"plasma_frequency_eV": 2.52, "rms_fermi_velocity_1e5_m_per_s": 2.31, "resistivity_times_mean_free_path_1e-16_ohm_m2": 19.7, "lowest_plasma_frequency_eV": 2.01, "highest_plasma_frequency_eV": 3.31, "resistivity_times_mean_free_path_along_best_axis_1e-16_ohm_m2": 12.4, "resistivity_times_mean_free_path_along_worst_axis_1e-16_ohm_m2": 28.0}, "ground_state": {"method": "r²SCAN", "program": "dft", "energy_above_hull_meV_per_atom": 24, "magnetic_order": "none"}, "notes_on_the_results": {"notes": ["The plasma frequency is 2.01 eV in the ab plane and 3.31 along c, with a root mean square of 2.52. On their own k-mesh, these sums have 0.58 states per eV and atom at the Fermi level.", "The resistivity times λ is 28.0 × 10⁻¹⁶ Ω m² in the ab plane and 12.4 along c, with a harmonic mean of 19.7."]}, "run_times": {"this_property": ["r²SCAN single point with band energies, 5 runs (21 atoms, 275 k-points): from 15 s (bands at 35 k-points) to 1.9 min (bands at 320 k-points) on 16 vCPUs, summing to 3.6 min.", "BoltzTraP2, band interpolation and Boltzmann transport, 3 runs (21 atoms, 9 bands): from 2 s (35 irreducible k-points) to 2 s (234 irreducible k-points) on 4 vCPUs (AMD EPYC), summing to 6 s.", "Together these used 58 vCPU-minutes."]}}